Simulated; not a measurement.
{"formula": "Rb3LiCr2Br9", "space_group": "P-3m1", "property": "Bader charges", "method": {"name": "r²SCAN+U+rVV10 (U = 1 eV on Cr), with Bader's analysis of the density", "program": "our DFT code", "known_error": "In our tests on over 100 crystals, our DFT code's and VASP's mean charges of an element differed by 0.01 e in the median, and by about 0.3 e at most, in perchlorates, where our DFT code's match a calculation with all the electrons."}, "notes": ["Sites are numbered by element in the order of the structure's list, and are given only where an element's atoms differ by 0.05 e or more.", "A range is over the atoms of one site, which the magnetic order or its distortion makes unlike.", "A Bader charge is not an oxidation state: in a salt it's usually smaller, and in an alloy it also counts how the atoms share the space.", "Our own script averages the atoms' charges, and gives any maximum of the density on a bond between two like atoms of a non-metal or metalloid to those atoms.", "The remaining notes are on the crystal's structure and ground state.", "In our tests on five chlorides and bromides, the gap in r²SCAN with a U was up to 1.5 eV too narrow.", "r²SCAN+U+rVV10 can choose the wrong magnetic order, or give one to a crystal that really has none."], "caution": "The crystal's structure or ground state is in some doubt; see the notes after the results.", "values": {"mean_charges_e": {"Rb": 0.87, "Li": 0.91, "Cr": 1.41, "Br": -0.7}, "charges_of_unlike_sites_e": {"Br1": -0.68, "Br2": {"from": -0.75, "to": -0.7}}, "mean_basin_volumes_Å3": {"Rb": 28.1, "Li": 3.8, "Cr": 11.0, "Br": 35.3}}, "structure": {"cell": {"a": 7.382, "c": 9.062}, "sites": [["Rb", "1a", 0, 0, 0], ["Rb", "2d", "1/3", "2/3", 0.3411], ["Li", "1b", 0, 0, 0.5], ["Cr", "2d", "1/3", "2/3", 0.8297], ["Br", "3e", 0.5, 0, 0], ["Br", "6i", 0.1695, 0.8305, 0.674]], "relaxed_in": "r²SCAN+U+rVV10 (U = 1 eV on Cr)", "starting_structure": "a calculated one from the Alexandria database"}, "ground_state": {"method": "r²SCAN+U+rVV10", "program": "our DFT code", "energy_above_hull_meV_per_atom": 35, "magnetic_order": "ferromagnetic", "kind_of_order_is_decided_in_this_method": false}, "notes_on_the_results": {"notes": ["The remaining notes are on the crystal's structure and ground state.", "The magnetic order is undecided, since an order that lay near or below parallel spins in rougher runs has no final run on this structure.", "A distortion to a lower symmetry strains the crystal by up to 0.5% and shifts atoms by up to 0.06 Å, which is averaged out in the structure that is given."]}, "run_times": {"this_property": ["Our DFT code, r²SCAN+U+rVV10 single point with Bader charges (30 atoms, 144 k-points, spin-polarised): 9.3 min on 16 vCPUs (Intel Xeon)."]}}